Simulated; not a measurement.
{"property": "binding of a point defect to a dislocation", "host": "GaAs", "host_structure": "zinc-blende", "dislocation": "30° Shockley partial", "burgers_vector": "1/6⟨112⟩, 2.31 Å long", "line": "⟨110⟩", "glide_plane": "{111}", "core": "Ga core", "form": "glide set, with its core atoms paired along the line", "defect": "Sb in place of As", "series": ["Substitutes for As, and its vacancy, at the 30° Shockley partial (Ga core) in GaAs, by defect", "Sb in place of As at the dislocations of GaAs, by dislocation"], "definition": "The defect's energy in the perfect crystal less that at its best place found at the core, each over the same cell without it, so that a positive value means attraction. The defect is defined by the atoms added and removed, and may take any shape. The main value has the Fermi level at the middle of each method's own gap, and on each side the charge that HSE06 makes stable there, among those found. The cores' own bands keep their filling.", "cell": "A periodic cell of 576 atoms, 16.0 Å long along the line, has two straight dislocations of opposite sign, joined by a ribbon of intrinsic stacking fault. Each lies 19 Å from the nearest other, and the cell was strained to cancel its mean stress, except along the line. The two cores are chemically unlike, and can carry opposite charges, which shifts each one's electrostatic potential. One dislocation takes the defect.", "method": "Plane-wave PAW DFT in our DFT code, at 0 K, with no vibrations or spin–orbit coupling. Every run has a cutoff of 330 eV (the middle of its fade, and below the program's default for many elements), with our DFT code's larger frozen core for As, and Gaussian smearing of 0.01 eV. r²SCAN relaxed the structures, at its own lattice. The values in HSE06 and a dielectric-dependent r²SCAN hybrid (8.6% exact exchange, which is 1/ε∞ in r²SCAN) are single points on those. Each supercell's energy follows our DFT code's search for lower electronic states, magnetic ones included. The reference is a perfect supercell of 576 atoms with the same length along the line. Forces are under 0.02 eV/Å, at the k-point (¼, ¼, ¼). Charged cells have Kumagai and Oba's correction, with r²SCAN's static permittivity (a mean of 13.7), and the two cells are aligned by the potential at the atoms farthest from the cores. A charge counts only where our own test finds its carriers bound to the defect, and not spread through the cell or along a core. A carrier that only a hybrid's own relaxation would trap is missed.", "search": "At the core the learned potential PET-MAD made 68 relaxations, from unlike sites and from random leaps. At each charge of the main search another learned potential relaxed 48 starts. DFT relaxed 17 structures: the lowest of those and some sites picked for their strain or bonding, and at other charges its own lowest and some with a bond opened. The perfect crystal was searched likewise, with 3 in DFT.", "known_errors": "This kind of calculation missed its small check against measurements. In Si, r²SCAN binds neutral O 44% and neutral B 90% more strongly than measured, and neutral Au 53% more weakly, though measurements average over sites. A weaker check of sites, mostly against images of nitride alloys, passed with 9 of 10: in eight cases in GaN, AlN and diamond (four from one experiment) r²SCAN puts the solute on the observed side of the core, as its size alone would, and in GaN it picks the dislocation that gathers more Al, but not the one that gathers more Mg. Binding energies in other hosts, and the charge levels, are unchecked. In 15 repeats, a cell with 1.8 times the atoms changed r²SCAN's binding by 0.025 eV (3%) on average, and by up to 0.08 eV (20%) for a charged dopant in GaAs. In 5, a longer line changed it by 0.016 eV (1%) on average. In 29 random cases, two searches from different seeds, one twice as wide and neither with exchanges of atoms, gave main values within 0.05 eV in 25. For a vacancy and an interstitial in SiC they differed by 0.6 and 0.7 eV (19 and 66%). In 6 cases the energy at some charge differed by over 0.1 eV, so the other charges and the levels are less sure. On 67 bindings in 14 semiconductors, r²SCAN in VASP differed by 0.024 eV (2%) on average, and at most by 0.18 eV (43%), for Cu in InP. That leaves out five in which VASP ended in another spin state, and those in which it gave no value. In 58 tests of r²SCAN, PBEsol and RPBE on small cells, these settings gave forces within 0.5% of those at 600 eV with the default cores.", "charge": {"at_the_core": 0, "in_the_perfect_crystal": 0}, "binding_energy_eV": {"r²SCAN": 0.25, "HSE06": 0.24, "dielectric-dependent r²SCAN hybrid": 0.25}, "agreement": "All find attraction. They span 0.01 eV, or 4% of their mean size.", "by_charge": {"+2": {"r²SCAN at the core": "4 Ga at 2.61–2.66 Å, 0.0 μB, but not stable while the clean core is neutral, so the core itself may hold these carriers", "r²SCAN in the perfect crystal": "leaves holes in a band"}, "+1": {"r²SCAN at the core": "4 Ga at 2.57–2.67 Å, 1.0 μB, but not stable while the clean core is neutral, so the core itself may hold these carriers", "r²SCAN in the perfect crystal": "not calculated"}, "0": {"r²SCAN at the core": "4 Ga at 2.57–2.68 Å, 0.0 μB", "r²SCAN in the perfect crystal": "4 Ga at 2.59 Å, 0.0 μB", "binding_eV": {"r²SCAN": 0.25, "HSE06": 0.24}}, "−2": {"r²SCAN at the core": "changes the other dislocation's bonds, probably by passing carriers to it", "r²SCAN in the perfect crystal": "leaves electrons in a band"}}, "charge_levels": {"about": "Transitions between the charges that count, in eV above the perfect crystal's valence edge, so with no shallow, hydrogen-like ones. HSE06 has only the charges that r²SCAN makes stable in or near its gap, at the core or in the crystal. The core's are given only within the window in which the clean core stays neutral, as judged by the clean array's bands and by opening a bond to trap two carriers.", "r²SCAN": {"crystal's_gap": 0.96, "in_the_perfect_crystal": "none found", "window": [0.18, 0.88], "at_the_core": "none found", "binding_eV_with_the_Fermi_level_at_the_window's_ends": [0.25, 0.25]}, "HSE06": {"crystal's_gap": 1.36, "in_the_perfect_crystal": "none found", "window": [0.42, 1.27], "at_the_core": "none found", "binding_eV_with_the_Fermi_level_at_the_window's_ends": [0.24, 0.24]}}, "by_place": {"about": "r²SCAN's binding at each unlike place that it relaxed, with the charge 0 there and in the perfect crystal. It leaves out 2 where the defect didn't hold that charge or the other dislocation changed, which may be lower.", "columns": ["x from the core's middle (Å)", "y", "the clean site's volume (% over the crystal's)", "nearest atoms", "binding (eV)"], "rows": [[-0.5, -3.5, 4.4, "4 Ga at 2.57–2.68 Å", 0.25], [-0.5, -3.5, 5.6, "4 Ga at 2.57–2.68 Å", 0.24], [2.0, -0.3, 9.2, "4 Ga at 2.60–2.64 Å", 0.19], [8.8, -10.2, 0.1, "4 Ga at 2.59 Å", 0.01, "between the dislocations"], [2.2, -0.4, 0.6, "4 Ga at 2.56–2.61 Å", -0.04], [-1.1, 6.4, -2.5, "4 Ga at 2.55–2.58 Å", -0.14]]}, "structures_in_r²SCAN": {"about": "Of the main states. Atoms are given in Å from the guest, with z along the line, and at the core y normal to {111}. The crystal's nearest neighbours are 2.45 Å apart. A Löwdin charge depends on its basis, and suits only a comparison of the two places.", "clean_core": {"period_ang": 8.02, "in_8.02_ang_of_line": {"rings_of_3_4_5_or_7_atoms": {"5": 3}, "atoms_without_their_four_usual_neighbours": {"Ga bonded to 3 As and 1 Ga": 2}}, "shortest_and_longest_bonds_ang": {"Ga–As": [2.41, 2.56], "Ga–Ga": [2.48, 2.48]}, "least_and_greatest_bond_angle_deg": [88, 129]}, "at_the_core": {"ang_from_the_core's_middle": 3.5, "side": "away from the extra half-plane (stretched)", "clean_site's_Voronoi_volume_percent_over_the_crystal's": 4.4, "clean_site's_neighbours": {"Ga": 4}, "electron's_potential_energy_at_the_clean_site_over_the_far_atoms'_eV": 0.03, "nearest_atoms": "4 Ga at 2.57–2.68 Å", "ang_off_its_site": 0.04, "host_atoms_that_moved_over_0.3_bonds": 0, "Lowdin_charge_e": 0.21, "moment_added_to_the_cell_muB": 0.0, "atoms": ["Sb 0.00 0.00 0.00", "Ga -1.33 0.82 2.04", "Ga -0.04 -2.62 0.13", "Ga 2.50 0.76 0.50", "Ga -1.37 0.79 -2.17", "As 3.56 -0.13 -1.54", "As -1.45 3.24 1.60", "As -0.03 -0.02 -4.01", "As 1.14 -3.40 -1.85", "As -0.03 -0.02 4.06", "As -3.63 -0.10 1.93", "As -2.39 -3.40 0.04", "As 1.13 -3.40 2.19", "As -3.66 -0.12 -2.11", "Ga 0.58 4.20 0.49", "Ga 2.33 0.76 -3.50", "As 2.74 3.17 0.91", "As -1.65 3.20 -2.44", "As 3.54 -0.13 2.53"]}, "in_the_perfect_crystal": {"nearest_atoms": "4 Ga at 2.59 Å", "ang_off_its_site": 0.0, "host_atoms_that_moved_over_0.3_bonds": 0, "Lowdin_charge_e": 0.22, "moment_added_to_the_cell_muB": 0.0, "relaxation_volume_from_the_cell's_pressure_ang3": 11.3, "atoms": ["Sb 0.00 0.00 0.00", "Ga -1.22 0.86 -2.11", "Ga -1.22 0.86 2.11", "Ga 0.00 -2.59 0.00", "Ga 2.44 0.86 0.00", "As 0.00 0.00 -4.04", "As 0.00 0.00 4.04", "As 3.51 0.00 -2.02", "As 1.17 -3.31 -2.02", "As 3.51 0.00 2.02", "As 1.17 -3.31 2.02", "As 2.34 3.31 0.00", "As -2.34 -3.31 0.00", "As -3.51 0.00 -2.02", "As -1.17 3.31 -2.02", "As -1.17 3.31 2.03", "As -3.51 0.00 2.03"]}}, "run_times": ["r²SCAN relaxation of the host alone in the dipole's cell, with a search for lower electronic states, in our DFT code (576 atoms): 48 s on one H200.", "a search of a defect's sites and shapes, with the learned potential PET-MAD, 2 runs (576 atoms): 132 to 219 s each on 16 vCPUs (AMD EPYC, Intel Xeon).", "r²SCAN relaxation of the defect in the dipole's cell, with a search for lower electronic states, in our DFT code, 17 runs (576 atoms): 46 to 254 s each on one H100.", "relaxations with a learned potential, and not DFT, 7 runs (576 atoms): 4 to 11 s each on one shared H100.", "r²SCAN relaxation of the host after the guest has left, in the dipole's cell, with a search for lower electronic states, in our DFT code (576 atoms): 67 s on one H100.", "HSE06 single point of the defect in the dipole's cell, with a search for lower electronic states, in our DFT code, 2 runs (576 atoms): 98 to 101 s each on one H100.", "HSE06 single point of the host alone in the dipole's cell, with a search for lower electronic states, in our DFT code (576 atoms): 93 s on one H100.", "r²SCAN relaxation of carriers that the clean core traps, in the dipole's cell, with a search for lower electronic states, in our DFT code, 2 runs (576 atoms): 45 to 261 s each on one H200.", "HSE06 single point of carriers that the clean core traps, in the dipole's cell, with a search for lower electronic states, in our DFT code (576 atoms): 93 s on one H200.", "dielectric-dependent r²SCAN hybrid single point of the defect in the dipole's cell, with a search for lower electronic states, in our DFT code (576 atoms): 128 s on one H100.", "dielectric-dependent r²SCAN hybrid single point of the host alone in the dipole's cell, with a search for lower electronic states, in our DFT code (576 atoms): 113 s on one H200.", "r²SCAN relaxation of the host alone in the perfect supercell, with a search for lower electronic states, in our DFT code (576 atoms): 41 s on one H100.", "r²SCAN relaxation of the defect in the perfect supercell, with a search for lower electronic states, in our DFT code, 3 runs (576 atoms): 44 to 60 s each on one H100.", "HSE06 single point of the defect in the perfect supercell, with a search for lower electronic states, in our DFT code (576 atoms): 100 s on one H100.", "HSE06 single point of the host alone in the perfect supercell, with a search for lower electronic states, in our DFT code (576 atoms): 87 s on one H200.", "dielectric-dependent r²SCAN hybrid single point of the defect in the perfect supercell, with a search for lower electronic states, in our DFT code (576 atoms): 124 s on one H100.", "dielectric-dependent r²SCAN hybrid single point of the host alone in the perfect supercell, with a search for lower electronic states, in our DFT code (576 atoms): 114 s on one H200."]}